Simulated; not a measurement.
{"formula": "Cs2GeCl6", "space_group": "Fm-3m", "property": "electronic permittivity and Born charges", "method": {"name": "HSE06 perturbation theory, with the ions held, on the structure from r²SCAN+rVV10", "program": "dft", "known_error": "In our tests of HSE06 on 19 crystals without moments, the electronic permittivity was typically 2% from the measured one, and at worst 35% too low."}, "notes": ["The indices and the reflectance, at normal incidence, hold well below the gap and above the vibrations, and the polarisability is by Clausius and Mossotti's relation.", "Tensors have x along a and y in the plane of a and b, and a Born tensor is that of the atom at its site's listed position, with a row for each direction of the field.", "The structure's stability wasn't tested in HSE06.", "The remaining notes are on the crystal's structure and ground state.", "The gap of a halide in r²SCAN+rVV10 is typically 25 to 35% too narrow, by our tests."], "structure": {"cell": {"a": 10.147}, "sites": [["Cs", "8c", 0.25, 0.25, 0.25], ["Ge", "4a", 0, 0, 0], ["Cl", "24e", 0.2281, 0, 0]], "relaxed_in": "r²SCAN+rVV10", "starting_structure": "a measured one from the Crystallography Open Database"}, "values": {"electronic_permittivity": 2.84, "refractive_index": 1.69, "principal_refractive_indices": [1.686, 1.686, 1.686], "birefringence": 0.0, "reflectance_below_the_gap": 0.065, "electronic_polarisability_Å3_per_formula_unit": 23.7, "electronic_permittivity_tensor": [[2.84, 0, 0], [0, 2.84, 0], [0, 0, 2.84]], "born_charges_e": [{"site": "Cs", "mean": 1.34}, {"site": "Ge", "mean": 3.42}, {"site": "Cl", "mean": -1.01, "tensor": [[-1.5, 0, 0], [0, -0.77, 0], [0, 0, -0.77]]}]}, "measured": ["Measured: refractive index 1.68 (I1_1, at 589 nm)."], "ground_state": {"method": "r²SCAN+rVV10", "program": "dft", "energy_above_hull_meV_per_atom": 0, "magnetic_order": "none"}, "run_times": {"this_property": ["HSE06 single point (9 atoms, 16 k-points): 6 s on 16 vCPUs (AMD EPYC).", "HSE06 DFPT permittivity and Born charges with their ground state (9 atoms, 16 k-points, further k-points of its own for the field's response): 28 s on 16 vCPUs (AMD EPYC).", "Together these used 9.1 vCPU-minutes."]}}